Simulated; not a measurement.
{"series": "Capture at the levels of Be_C–Sn_C in diamond", "what_changes": "the charge", "about": "These values are gathered from the members' own records, and the series may have further members that aren't given here. A pair of members is compared in the methods that have both. The methods disagree on it if two put it in opposite orders, each by more than any stated margin, and it's otherwise too close to tell if one is within that margin. Signs are counted likewise. A percentage is null where the mean size is within the margin. Agreement between methods doesn't show that they're right.", "quantities": [{"quantity": "the level above the valence band, in eV", "methods_and_checks": ["DFT, in supercells of 120 to 224 sites, with the screened hybrid HSE06, r²SCAN with 1/ε∞ of exact exchange (DD-r²SCAN), the middle-range hybrid HISS and plain r²SCAN. Each has its own band edges and its own curves, along the line between the two charges' minima. A small v is a vacancy. HSE06's levels passed their lab check, missing 55 measured ones, mostly in Si, Ge and GaN, by 0.13 eV on average (10% of the gap), while HISS's and r²SCAN's failed it. HSE06's differences within a host missed by 0.14 eV, nearly their own mean size, its only three in oxides were about 0.4 eV too shallow, and no gate oxide or silicon nitride was checked."], "members": [{"member": "(+1/0)", "note": "Its own record has further notes. In Be_C–Sn_C(+1), Be has left its site.", "HSE06": 0.45, "DD-r²SCAN": 0.58, "HISS": 0.58, "r²SCAN": 0.21}, {"member": "(0/-1)", "note": "It's outside the gap in r²SCAN.", "HSE06": 4.9, "DD-r²SCAN": 5.06, "HISS": 5.34, "r²SCAN": 4.38}, {"member": "(-1/-2)", "note": "Its own record has further notes. It's outside the gap in r²SCAN.", "HSE06": 5.28, "DD-r²SCAN": 5.46, "HISS": 5.73, "r²SCAN": 4.78}], "agreement": {"margin": 0.03, "all methods": {"on_each_member's_sign": {"agree": 3, "disagree": 0}, "on_each_pair's_order": {"agree": 3, "disagree": 0}}, "DD-r²SCAN against HSE06": {"on_each_member's_sign": {"agree": 3, "disagree": 0}, "on_each_pair's_order": {"agree": 3, "disagree": 0}, "mean_difference": 0.157, "mean_absolute_difference_as_percent_of_the_mean_size": 4.4}, "HISS against HSE06": {"on_each_member's_sign": {"agree": 3, "disagree": 0}, "on_each_pair's_order": {"agree": 3, "disagree": 0}, "mean_difference": 0.34, "mean_absolute_difference_as_percent_of_the_mean_size": 9.6, "mean_absolute_difference_in_changes_between_members_as_percent_of_their_mean_size": 6.6}, "r²SCAN against HSE06": {"on_each_member's_sign": {"agree": 3, "disagree": 0}, "on_each_pair's_order": {"agree": 3, "disagree": 0}, "mean_difference": -0.42, "mean_absolute_difference_as_percent_of_the_mean_size": 11.9, "mean_absolute_difference_in_changes_between_members_as_percent_of_their_mean_size": 5.8}}}, {"quantity": "the mean of the two charges' relaxation energies, in eV", "methods_and_checks": ["DFT, in supercells of 120 to 224 sites, with the screened hybrid HSE06, r²SCAN with 1/ε∞ of exact exchange (DD-r²SCAN), the middle-range hybrid HISS and plain r²SCAN. Each has its own band edges and its own curves, along the line between the two charges' minima. A small v is a vacancy. These missed their lab check: 20 in HSE06, mostly in GaN, were too large by 0.17 eV on average (53% of their mean), as an offset and not a factor, though changes within a host were good to 28%."], "members": [{"member": "(+1/0)", "note": "Its own record has further notes. In Be_C–Sn_C(+1), Be has left its site. r²SCAN's rests on an extended curve.", "HSE06": 0.17, "DD-r²SCAN": 0.18, "HISS": 0.23, "r²SCAN": 0.09}, {"member": "(0/-1)", "note": "r²SCAN's rests on an extended curve.", "HSE06": 0.67, "DD-r²SCAN": 0.71, "HISS": 0.81, "r²SCAN": 0.56}, {"member": "(-1/-2)", "note": "Its own record has further notes.", "HSE06": 0.44, "DD-r²SCAN": 0.44, "HISS": 0.48, "r²SCAN": 0.37}], "agreement": {"margin": 0.03, "all methods": {"on_each_member's_sign": {"agree": 3, "disagree": 0}, "on_each_pair's_order": {"agree": 3, "disagree": 0}}, "DD-r²SCAN against HSE06": {"on_each_member's_sign": {"agree": 3, "disagree": 0}, "on_each_pair's_order": {"agree": 3, "disagree": 0}, "mean_difference": 0.0167, "mean_absolute_difference_as_percent_of_the_mean_size": 3.9, "mean_absolute_difference_in_changes_between_members_as_percent_of_their_mean_size": 8.0}, "HISS against HSE06": {"on_each_member's_sign": {"agree": 3, "disagree": 0}, "on_each_pair's_order": {"agree": 3, "disagree": 0}, "mean_difference": 0.08, "mean_absolute_difference_as_percent_of_the_mean_size": 18.8, "mean_absolute_difference_in_changes_between_members_as_percent_of_their_mean_size": 20.0}, "r²SCAN against HSE06": {"on_each_member's_sign": {"agree": 3, "disagree": 0}, "on_each_pair's_order": {"agree": 3, "disagree": 0}, "mean_difference": -0.0867, "mean_absolute_difference_as_percent_of_the_mean_size": 20.3, "mean_absolute_difference_in_changes_between_members_as_percent_of_their_mean_size": 8.0}}}, {"quantity": "the classical barrier to capturing an electron, in eV, where the level is in the gap and the curves give one under 2.5", "methods_and_checks": ["DFT, in supercells of 120 to 224 sites, with the screened hybrid HSE06, r²SCAN with 1/ε∞ of exact exchange (DD-r²SCAN), the middle-range hybrid HISS and plain r²SCAN. Each has its own band edges and its own curves, along the line between the two charges' minima. A small v is a vacancy. These missed their lab check: half of 16 in HSE06 were 0.12 to 2.3 eV where the measured activation energy is under 0.09, so a high one doesn't show that the real capture is slow."], "members": [{"member": "(+1/0)", "note": "Its own record has further notes. In Be_C–Sn_C(+1), Be has left its site. HSE06's is over 2.5."}, {"member": "(0/-1)", "HSE06": 0.02, "DD-r²SCAN": 0.0, "HISS": 0.0}, {"member": "(-1/-2)", "note": "Its own record has further notes.", "DD-r²SCAN": 0.06, "HISS": 0.02}]}]}